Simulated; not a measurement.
{"formula": "Er2Co3Si5", "space_group": "C2/c", "property": "magnetic ground state among collinear orders", "method": {"name": "r²SCAN", "program": "our DFT code", "known_error": "On metals of V to Ni other than oxides and halides in our tests, it told rightly whether a magnet has a net moment or is an antiferromagnet in 82 of 96, made strong magnets' net moments 14% too large on average, and gave moments to 13 of 22 that have no magnetic order. Its competing phases and elements may have used one too. Put on one zero, their energies agreed within 0.13 meV per atom in nine of ten, but about one magnetic run in fifty ended in another state."}, "notes": ["The moments are spins alone, and a site's is that within a sphere whose radius is about 0.4 of its atom's shortest bond.", "A label such as Co1 counts that element's sites, in the structure's order.", "Moments that are too large can reverse the polarisation's sign, as they do in iron.", "Er is calculated as trivalent, with its 4f electrons held in the core, so their moment and levels are left out. Its PAW file is pslibrary's, regenerated with an added f projector that was set by agreement with VASP.", "In our tests r²SCAN made most magnetic metals' net moments too large, a few by over half. A weak moment can be several times too large, and even a large one may not be real."], "caution": "Some of these results are doubtful; see the notes after them.", "structure": {"cell": {"a": 10.621, "b": 11.304, "c": 5.443, "beta": 118.58}, "sites": [["Er", "8f", 0.2333, 0.1362, 0.2353], ["Co", "4e", 0, 0.5038, 0.25], ["Co", "8f", 0.099, 0.1384, 0.6273], ["Si", "4e", 0, 0.012, 0.25], ["Si", "4e", 0, 0.2698, 0.25], ["Si", "4e", 0, 0.7144, 0.25], ["Si", "8f", 0.163, 0.401, 0.1652]], "relaxed_in": "r²SCAN", "starting_structure": "a calculated one from the Materials Project"}, "values": {"magnetic_order_without_4f_moments": "ferromagnetic", "kind_of_order_is_decided_in_this_method": false, "net_moment_without_4f_moments_μB_per_formula_unit": 0.66, "magnetisation_without_4f_moments_T": 0.053, "site_moments_without_4f_moments_μB": {"Co1": 0.56, "Co2": 0.1}, "spin_polarisation_at_fermi_level_percent_without_4f_moments": -2, "list_of_orders_from_another_structure_or_filling": [{"order": "parallel spins", "energy_meV_per_magnetic_atom": 0}, {"order": "spins opposed in none of the Co–Co pairs at 2.74 Å and half at 7.30 Å", "energy_meV_per_magnetic_atom": 3.6}, {"order": "spins opposed in none of the Co–Co pairs at 2.74 Å and all at 7.30 Å", "energy_meV_per_magnetic_atom": 5.1}, {"order": "spins opposed in half of the Co–Co pairs at 2.74 Å and none at 7.30 Å (0.4 μB on Co)", "energy_meV_per_magnetic_atom": 24}]}, "ground_state": {"method": "r²SCAN", "program": "our DFT code", "energy_above_hull_meV_per_atom": 0}, "notes_on_the_results": {"notes": ["By their coarse meshes of k-points, the list's energies can be several meV off.", "The runs in the list of orders had another structure, spin state or filling of the orbitals than the ground state, so their energies don't measure the coupling of its spins.", "The polarisation is averaged over about 0.1 eV, and is negative since it favours the minority spin.", "The crystal's relaxation began in space group Ibam with 20 atoms in the primitive cell, and didn't keep that symmetry.", "The magnetic order is undecided, since an order that lay near or below parallel spins in rougher runs has no final run on this structure. The values are for the lowest that has one.", "This is the lowest state found from nine collinear starts. The list's distances and energies, per magnetic atom, are from rougher runs with fewer k-points, on the structure to which parallel spins first relaxed. With the full k-points, and relaxed only where that promised a gain, the best other state of short period lies 62 meV per magnetic atom higher. An order that turns over less often, as with two layers up and two down, lies closer to parallel spins, at +35 meV per magnetic atom with the full k-points, but isn't counted as the best other state. The list leaves out further states, from +29 up. The atoms that count as magnetic here are 1/3 of the Co.", "Parallel spins gain 57 meV per magnetic atom by a distortion that changes the crystal's symmetry, to which an opposed order led.", "Another order, which lay 3.6 meV per magnetic atom above parallel spins in the rougher runs, has no final run on this state's structure. So their lead may be smaller."]}}